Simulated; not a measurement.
{"formula": "Ba2CeThP4", "space_group": "P2/m", "property": "relaxed structure and formation energy", "method": {"name": "r²SCAN+rVV10", "program": "our DFT code", "known_error": "On compounds with a large volume per atom in our tests, it missed measured formation enthalpies by 0.06 eV per atom and volumes by 1.7% on average. Its competing phases and elements may have used any of our builds. Put on one zero, their energies agreed within 0.13 meV per atom in nine of ten, but about one magnetic run in fifty ended in another state."}, "notes": ["A learned potential took the relaxation's first steps, and DFT finished it. No distortion of lower symmetry was looked for, except any that an order of spins or orbitals brings, so the crystal may be unstable against one.", "The values with spin–orbit coupling rest on a further run, with no atom moved. All the others leave it out. In our tests on ThN and ThTe, the coupling raised the formation energy by 0.01 eV per atom in our DFT code, but by 0.06 and 0.03 in VASP.", "The hull is built from a list of measured and predicted phases of these elements, in the same method. Most of those were relaxed by a learned potential and then loosely by DFT, which in a few left the potential's cell as it was.", "In our tests the cohesive energies of Th to Cm missed by up to 1 eV per atom.", "A label such as Ba1 counts that element's sites, in the structure's order.", "The formation energy is relative to bcc Ba, fcc Ce, fcc Th and black P (measured enthalpies usually start from red P or else from white P, which lies higher).", "Our list of phases has no other structure of this formula, so none was compared.", "r²SCAN leaves the 4f electron of trivalent Ce at the Fermi level, which can make an insulator a metal. A partly filled 4f shell has several states in r²SCAN, and a calculation can end in one that is up to 0.1 eV per atom above the lowest.", "Thorium has no stable isotope, so this crystal is radioactive."], "caution": "Some of these results are doubtful; see the notes after them.", "values": {"formation_energy_eV_per_atom": -1.516, "energy_above_hull_meV_per_atom": 20, "cohesive_energy_eV_per_atom": 5.18, "band_gap_eV": 0.69, "gap_is_direct": false, "least_direct_gap_eV": 0.71, "density_g_per_cm3": 5.47, "volume_Å3_per_atom": 29.25, "magnetic_order": "none", "formation_energy_with_spin_orbit_eV_per_atom": -1.52, "band_gap_with_spin_orbit_eV": 0.63, "least_direct_gap_with_spin_orbit_eV": 0.65, "dimensions_of_bonding": 3, "is_polar": false, "nearest_neighbours_Å": {"Ce–P": 2.89, "Th–P": 2.92, "Ba–P": 3.26}, "neighbours": {"Ba1": "6 P (4 at 3.26 and 2 at 3.27 Å) [BaP₆ octahedron, angles 81 to 99°]", "Ba2": "6 P (2 at 3.28 and 4 at 3.29 Å) [BaP₆ octahedron, angles 82 to 98°]", "Ce": "6 P (4 at 2.89 and 2 at 2.90 Å) [CeP₆ octahedron, angles 84 to 96°]", "Th": "6 P (2 at 2.92 and 4 at 2.93 Å) [ThP₆ octahedron, angles 84 to 96°]", "P1": "2 Ce at 2.89 Å, 1 Th at 2.92 Å and 3 Ba (1 at 3.27 and 2 at 3.29 Å)", "P2": "1 Ce at 2.90 Å, 2 Th at 2.93 Å and 3 Ba (2 at 3.26 and 1 at 3.28 Å)"}, "lowest_mixture_of_other_formulas": [{"formula": "BaThP2", "space_group": "R-3m", "share_of_atoms": 0.5, "formation_energy_eV_per_atom": -1.583, "structure_is_from": "Alexandria"}, {"formula": "CeP", "space_group": "Fm-3m", "share_of_atoms": 0.25, "formation_energy_eV_per_atom": -1.735, "structure_is_from": "the Materials Project"}, {"formula": "Ba5P4", "space_group": "Cmce", "share_of_atoms": 0.141, "formation_energy_eV_per_atom": -1.291, "structure_is_from": "the Materials Project"}, {"formula": "Ba3P4", "space_group": "Fdd2", "share_of_atoms": 0.109, "formation_energy_eV_per_atom": -1.186, "structure_is_from": "the Materials Project"}], "energy_above_that_mixture_meV_per_atom": 20}, "structure": {"cell": {"a": 7.441, "b": 4.298, "c": 7.727, "beta": 108.75}, "sites": [["Ba", "1a", 0, 0, 0], ["Ba", "1e", 0.5, 0.5, 0], ["Ce", "1f", 0, 0.5, 0.5], ["Th", "1g", 0.5, 0, 0.5], ["P", "2m", 0.2322, 0, 0.7061], ["P", "2n", 0.2606, 0.5, 0.2906]], "relaxed_in": "r²SCAN+rVV10", "before_relaxation": {"source": "a calculated one from the Alexandria database", "space_group": "P2/m", "cell": {"a": 7.479, "b": 4.318, "c": 7.745, "beta": 108.8}, "sites": [["Ba", "1a", 0, 0, 0], ["Ba", "1e", 0.5, 0.5, 0], ["Ce", "1f", 0, 0.5, 0.5], ["Th", "1g", 0.5, 0, 0.5], ["P", "2m", 0.2321, 0, 0.7045], ["P", "2n", 0.2618, 0.5, 0.2923]]}}, "notes_on_the_results": {"notes": ["With a gap as narrow as this crystal's, r²SCAN+rVV10 can put the wrong valley lowest, as it does in Ge.", "Through its 6 P, Ba1 shares edges with 6 Ba, 4 Ce and 2 Th, and corners with 6 Th. Through its 6 P, Ba2 shares edges with 6 Ba, 2 Ce and 4 Th, and corners with 6 Ce. Through its 6 P, Ce shares edges with 6 Ba, 2 Ce and 4 Th, and corners with 6 Ba. Through its 6 P, Th shares edges with 6 Ba, 4 Ce and 2 Th, and corners with 6 Ba.", "No moments survive from a start with parallel spins.", "The band gap is indirect, from Γ to the zone-boundary point k = (0.5, 0.5, −0.5). The least direct gap lies at Γ. Here k is in the reciprocal axes of the conventional cell.", "At its size, the gap in r²SCAN+rVV10 is typically 20 to 40% too narrow, by our tests, and can be under half the real one.", "Its Ce comes out tetravalent, with no moment, which is doubtful in a compound without N, O, F or Cl: in our tests Ce was trivalent in all 30 such compounds that had a gap and a measured structure, though most of their formulas ask for that. So the real crystal, if it exists, may have moments on Ce, and then a narrower gap or none, whatever the method's usual error."]}, "run_times": {"relaxation_and_ground_state": ["The learned potential PET-MAD, first guess at the structure, which DFT may not use (8 atoms): 18 s on 4 vCPUs (AMD EPYC).", "Our DFT code, r²SCAN+rVV10 single point, 3 runs (8 atoms): from 12 s (54 k-points) to 23 s (168 k-points) on 4 vCPUs (Intel Xeon), summing to 53 s.", "Our DFT code, r²SCAN+rVV10 single point (8 atoms, 256 k-points): 8 s on 16 vCPUs (Intel Xeon).", "Our DFT code, r²SCAN+rVV10 relaxation (8 atoms, 80 k-points, 4 steps): 5 s on 16 vCPUs (AMD EPYC).", "Our DFT code, r²SCAN+rVV10 single point with band energies (8 atoms, 96 k-points, bands at 144 k-points): 18 s on 16 vCPUs (AMD EPYC).", "Our DFT code, r²SCAN+rVV10 single point with band energies (8 atoms, 96 k-points, bands at 26 k-points): 19 s on 4 vCPUs (Intel Xeon).", "Our DFT code, r²SCAN+rVV10+SOC single point with band energies (8 atoms, 54 k-points, bands at 9 k-points): 9 s on 16 vCPUs (Intel Xeon).", "Together these used 17 vCPU-minutes."]}}